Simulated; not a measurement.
{"formula": "CuFe2Cl8", "space_group": "C2/m", "property": "band gap and magnetic moments under pressure", "method": {"name": "r²SCAN+U+rVV10 (U = 2.5 eV on Fe), from cells of slightly less and more volume with the shape and atoms relaxed, at 0 K", "program": "dft", "known_error": "In our tests of r²SCAN on nine mostly stiff crystals without moments, the gap's dE/d ln V was on average 1.0 eV from the measured one and its dE/dP 7 meV per GPa, though a soft crystal's error per GPa can be many times that, and those tests say nothing of a magnet's slopes."}, "notes": ["The remaining notes are on the crystal's structure and ground state.", "r²SCAN binds monovalent Cu in halides too weakly against divalent Cu and the metal, by 0.3 to 0.5 eV for each Cu atom in our tests against measurement. So it makes the real CuCl, CuBr and CuI unstable, and halides with less Cu too stable.", "r²SCAN+U+rVV10 can choose the wrong magnetic order, or give one to a crystal that really has none."], "caution": "Some of these results are doubtful; see the notes after them.", "values": {"gap_slope_with_pressure_meV_per_GPa": null, "gap_slope_with_log_volume_eV": null, "least_direct_gap_slope_with_log_volume_eV": null, "log_moment_slope_with_log_volume": null, "hydrostatic_bulk_modulus_GPa": null}, "structure": {"cell": {"a": 12.431, "b": 7.392, "c": 5.943, "beta": 96.36}, "sites": [["Cu", "2a", 0, 0, 0], ["Fe", "4i", 0.1709, 0, 0.624], ["Cl", "4i", 0.1568, 0, 0.2404], ["Cl", "4i", 0.3422, 0, 0.7216], ["Cl", "8j", 0.0862, 0.2316, 0.7647]], "relaxed_in": "r²SCAN+U+rVV10 (U = 2.5 eV on Fe)", "starting_structure": "a calculated one from the Alexandria database"}, "ground_state": {"method": "r²SCAN+U+rVV10", "program": "dft", "energy_above_hull_meV_per_atom": 88, "band_gap_eV": 0.56, "magnetic_order": "antiferromagnetic"}, "notes_on_the_results": {"notes": ["Under pressure the cell's shape doesn't follow smoothly, so the numbers that follow may be far off, and don't count as results. With 2% less and more volume (steps of 0.02 in ln V), and the shape and atoms relaxed, in the same magnetic order, the pressure changes by +0.27 and −0.23 GPa, which is a bulk modulus of 12.5 GPa. Each 1% of volume changes a by 0.31%, b by 0.55% and c by 0.14%, and the angles too. The r²SCAN+U+rVV10 gap changes by −12 meV when squeezed and by +11 meV when stretched, so dE/d ln V is 0.59 eV and dE/dP is −47.0 meV per GPa. The least direct gap changes by −11 meV when squeezed and by +10 meV when stretched, so its dE/d ln V is 0.53 eV and its dE/dP is −42.3 meV per GPa. The integral of the spin density's size, which is 0.94 μB per atom, changes by −0.08% when squeezed and by +0.07% when stretched, so d ln m/d ln V is 0.04.", "Its elastic constants didn't settle whether the structure is mechanically stable, and these results are for it with its symmetry kept.", "The remaining notes are on the crystal's structure and ground state.", "The crystal's relaxation moved far from the starting structure.", "Started from a learned potential's guess instead, DFT relaxes the crystal into another form, with space group C2/m and 25.37 Å³ per atom, which is 19 meV per atom lower.", "Another structure of this formula, one from Alexandria in space group C2/m too but with its atoms arranged differently, lies 19 meV per atom below the crystal.", "The crystal has moments on Cu, which has no U, and in our tests on such compounds the gap in r²SCAN+U+rVV10 was typically a third of HSE06's."]}, "run_times": {"this_property": ["r²SCAN+U+rVV10 relaxation in a fixed cell, 9 runs (22 atoms, 72 k-points, spin-polarised): from 35 s (2 steps) to 88 s (5 steps) on 16 vCPUs (Intel Xeon), summing to 7.8 min.", "r²SCAN+U+rVV10 single point with band energies, 3 runs (22 atoms, 72 k-points, bands at 38 k-points, spin-polarised): 32 to 36 s each on 16 vCPUs (Intel Xeon), summing to 1.7 min.", "Together these used 2.5 vCPU-hours."]}}